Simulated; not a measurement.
{"formula": "Rb2TeBr6", "space_group": "I4/m", "property": "Seebeck coefficient against doping and temperature", "of": {"carriers": "holes"}, "method": {"name": "Boltzmann equation at a constant relaxation time, on r²SCAN's bands with spin–orbit coupling and without rVV10", "program": "The DFT code and BoltzTraP2 26.3.1", "known_error": "In our only tests with gaps over 1 eV in r²SCAN, on three oxides and TiCoSb, whose gaps reach 2.2 eV, it fell short of all 14 measured coefficients, typically by a third."}, "notes": ["BoltzTraP2 interpolated the bands from 258 k-points that symmetry leaves distinct, and misses further points near the edges by about 1 meV.", "Each mass is that of one parabolic band with as many holes and the same conductivity or Seebeck coefficient.", "The values without an axis are for grains of all orientations side by side.", "While one sign of carrier conducts, the coefficient depends on how the relaxation time changes with energy, and not on its length. The second set of values has scattering in proportion to the density of states, which in doped crystals missed measurements by more, nearly always falling short, and sometimes had the wrong sign.", "The highest power factor is sought among the dopings of 10¹⁷ to 10²¹ per cm³ that give the coefficient the carriers' own sign, and leave the Fermi level within 0.5 eV of the gap.", "Doping only moves the Fermi level in the static crystal's bands, which is crude at 10²¹ per cm³. Phonon drag and polarons are left out, and whether the crystal can be so doped or so heated isn't calculated.", "The remaining notes are on the crystal's structure and ground state.", "The gap of a halide in r²SCAN+rVV10 is typically 25 to 35% too narrow, by our tests."], "structure": {"cell": {"a": 7.484, "c": 10.95}, "sites": [["Rb", "4d", 0, 0.5, 0.25], ["Te", "2a", 0, 0, 0], ["Br", "4e", 0, 0, 0.248], ["Br", "8h", 0.2205, 0.287, 0]], "relaxed_in": "r²SCAN+rVV10", "starting_structure": "a calculated one from the Materials Project"}, "values": {"net_doping_per_cm3": [1e+18, 1e+19, 1e+20, 1e+21], "seebeck_coefficient_microvolt_per_K": {"300 K": [682, 484, 287, 96], "600 K": [732, 533, 334, 131], "900 K": [749, 550, 351, 145]}, "seebeck_coefficient_with_scattering_by_density_of_states_microvolt_per_K": {"300 K": [659, 461, 267, 100], "600 K": [732, 534, 336, 141], "900 K": [758, 559, 361, 159]}, "seebeck_coefficient_by_axis_microvolt_per_K": {"a": {"300 K": [669, 471, 274, 86], "600 K": [722, 523, 325, 124], "900 K": [742, 543, 344, 139]}, "c": {"300 K": [762, 563, 359, 126], "600 K": [766, 567, 367, 152], "900 K": [770, 571, 371, 160]}}, "conductivity_over_relaxation_time_1e18_per_ohm_m_s": {"300 K": [0.015, 0.15, 1.5, 14], "600 K": [0.013, 0.13, 1.3, 12], "900 K": [0.011, 0.11, 1.1, 10]}, "conductivity_over_relaxation_time_by_axis_1e18_per_ohm_m_s": {"a": {"300 K": [0.02, 0.2, 1.9, 16], "600 K": [0.015, 0.15, 1.5, 13], "900 K": [0.013, 0.13, 1.3, 11]}, "c": {"300 K": [0.0065, 0.066, 0.7, 9.9], "600 K": [0.0087, 0.087, 0.88, 9.4], "900 K": [0.0086, 0.086, 0.86, 8.5]}}, "fermi_level_below_the_valence_band_top_eV": {"300 K": [-0.15, -0.09, -0.03, 0.06], "600 K": [-0.34, -0.22, -0.1, 0.05], "900 K": [-0.55, -0.37, -0.19, 0.02]}, "conductivity_mass_in_electron_masses": {"300 K": [1.8, 1.8, 1.9, 2.1], "600 K": [2.1, 2.1, 2.2, 2.4], "900 K": [2.5, 2.5, 2.5, 2.7]}, "seebeck_mass_in_electron_masses": {"300 K": [4.3, 4.3, 4.3, 3.4], "600 K": [3.2, 3.2, 3.1, 2.5], "900 K": [2.4, 2.4, 2.4, 1.9]}, "highest_power_factor_over_relaxation_time_1e10_W_per_m_K2_s": {"300 K": 17, "600 K": 24, "900 K": 24}, "doping_at_that_power_factor_per_cm3": {"300 K": 4e+20, "600 K": 5e+20, "900 K": 6e+20}, "seebeck_coefficient_at_that_power_factor_microvolt_per_K": {"300 K": 171, "600 K": 187, "900 K": 195}, "gap_of_these_bands_eV": 2.06}, "ground_state": {"method": "r²SCAN+rVV10", "program": "dft", "energy_above_hull_meV_per_atom": 0, "magnetic_order": "none"}, "notes_on_the_results": {"notes": ["The bands have a gap of 2.06 eV, against a gap of 2.15 eV without spin–orbit coupling.", "Within 0.3 eV of their top, the valence bands have maxima at the zone-boundary point k = (0.5, 0.5, 0.5) (one valley). Here k is in the reciprocal axes of the conventional cell. Valleys with a barrier of under 15 meV between them count as one."]}, "run_times": {"this_property": ["r²SCAN single point, 2 runs (9 atoms): 5 s (3×3×3 k-mesh) and 8 s (5×5×5 k-mesh) on 4 vCPUs (AMD EPYC).", "r²SCAN single point with band energies, 2 runs (9 atoms, 3×3×3 k-mesh): 11 s (bands at 45 k-points) and 12 s (bands at 55 k-points) on 4 vCPUs (AMD EPYC).", "r²SCAN+SOC single point with band energies, 3 runs (9 atoms, 3×3×3 k-mesh): from 6 s (bands at 21 k-points) to 46 s (bands at 156 k-points) on 16 vCPUs, summing to 71 s.", "BoltzTraP2, band interpolation and Boltzmann transport (9 atoms, 9 bands, 258 irreducible k-points): 5 s on 4 vCPUs (AMD EPYC).", "BoltzTraP2, band interpolation and search for valleys (9 atoms, 9 bands, 258 irreducible k-points): 3 s on 4 vCPUs (AMD EPYC).", "Together these used 22 vCPU-minutes."]}}